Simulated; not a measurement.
{"material": "amorphous Sb₃₄Ge₁₂Se₅₄", "family": "infrared chalcogenide glasses", "design": {"base": "Se", "second": "Sb", "second_percent": 34, "third": "Ge", "third_percent": 12, "fourth": null, "fourth_percent": 0}, "nominal_atomic_percent": {"Ge": 12.0, "Sb": 34.0, "Se": 54.0}, "method": "One cell of this glass, which learned potentials quenched from the melt and DFT then relaxed. One cell's values scatter about the glass's. The melts were cooled under a load, which was chosen to bring six trial glasses near their measured densities. So fast a quench leaves more disorder than a real glass has, and the composition may really crystallise or unmix. VASP then calculated the cells in r²SCAN+rVV10 at one k-point, without spin. A learned potential proposes how the ions follow a strain or a field, and directions in which it slides are pinned. That can leave one cell's modulus a fifth too high. The moduli are Voigt's averages, an upper bound. Neighbours are counted within 0.4 Å of the sum of their covalent radii but not across four-membered rings, and their means are over the atoms. The mean bond length averages each kind of bond's median. The formation energy is from the elements' crystals and molecules, with no correction. The electrons' responses are plain r²SCAN's. The spectrum is of independent electrons on a finer mesh, with the empty bands raised by HSE06's shift. Tauc's line is fitted where α is 100,000 to 400,000 per cm. The index is at 1550 nm, from that spectrum alone. The index leaves out the defects' absorption, below the Tauc gap or under 0.25 eV in r²SCAN. A nearly gapless cell's index can be a fifth from the others'.", "check_against_measurements": {"summary": "Against measurements on chalcogenide films and glasses, this method's mean error, and its root-mean-square error in a change, were: density 3% low and 4% (32 cases, and 1 with no value); Young's modulus 14% low and 20% (32 cases); index 7% high and 11% (18 cases); dielectric constant κ 4% high and 24% (8 cases, and 2 with no value); Tauc gap 22% low and 29% (27 cases). Over amorphous materials of all sorts, they were 1% high and 2% for 50 bond lengths, and 1% high and 13% for 53 coordination numbers. Between like materials the Tauc gap did no better than predicting no change. There were too few cases to judge dielectric constant κ. No formation energy or thermal conductivity was compared.", "properties": {"density": {"bar": "met", "least_change_taken_as_resolved": "10%"}, "Young's modulus": {"bar": "missed, with an error in a change of 20%, against a bar of 13% and 44% for predicting no change", "least_change_taken_as_resolved": "22%"}, "refractive index": {"bar": "missed, with an error in a change of 11%, against a bar of 3.5% and 22% for predicting no change", "least_change_taken_as_resolved": "13%"}, "mean bond length": {"bar": "missed, with an error in a change of 2.7% among films, against a bar of 2% and 22% for predicting no change", "least_change_taken_as_resolved": "4%"}, "mean coordination number": {"bar": "missed, with an error in a change of 13% (15% among films), against a bar of 10% and 69% for predicting no change", "least_change_taken_as_resolved": "17%"}}, "failed": {"Tauc gap, between like materials": "an error in a change of 29%, against a bar of 9% and 24% for predicting no change"}}, "atoms_in_the_cell": {"Ge": 12, "Sb": 34, "Se": 54}, "density_g_per_cm3": 5.123, "youngs_modulus_gpa": 19.697, "mean_coordination": 2.72, "mean_bond_length_angstrom": 2.615, "formation_energy_ev_per_atom": -0.161, "static_dielectric_constant": 22.016, "refractive_index": 3.444, "tauc_gap_ev": 1.089, "bulk_modulus_gpa": 17.813, "shear_modulus_gpa": 7.485, "electronic_dielectric_constant": 10.897, "hse06_gap_between_levels_at_gamma_ev": 1.304, "failures": [], "structure_from_the_learned_potential": {"cubic_cell_side_angstrom": 14.255, "positions_angstrom": {"Ge": [[0.554, 0.24, 1.378], [2.423, 13.83, 9.269], [8.796, 11.684, 2.951], [10.264, 11.198, 10.421], [1.144, 9.91, 4.816], [5.848, 4.822, 0.936], [0.525, 6.685, 4.948], [0.003, 2.288, 12.583], [7.424, 5.365, 2.88], [0.419, 4.316, 14.117], [8.187, 10.542, 14.091], [1.893, 3.08, 9.577]], "Sb": [[10.952, 3.492, 2.053], [10.783, 8.049, 7.93], [8.21, 6.649, 7.431], [12.657, 2.392, 10.38], [10.089, 12.419, 13.671], [10.372, 7.408, 11.791], [10.338, 11.858, 6.672], [12.386, 9.443, 12.083], [9.272, 4.671, 10.043], [5.911, 12.645, 11.124], [4.376, 9.0, 12.317], [2.5, 13.928, 4.994], [4.219, 7.76, 4.967], [8.065, 2.581, 13.248], [3.821, 10.735, 10.014], [8.21, 1.12, 4.48], [11.071, 8.537, 1.551], [3.982, 6.524, 8.611], [9.571, 0.711, 8.644], [13.551, 12.987, 9.638], [13.645, 4.052, 7.093], [1.022, 9.814, 9.838], [5.526, 10.024, 6.138], [5.516, 13.897, 7.219], [13.251, 11.837, 3.04], [9.859, 4.904, 5.536], [1.655, 2.835, 3.37], [3.841, 13.105, 13.166], [6.587, 7.917, 3.31], [2.695, 6.449, 1.867], [5.467, 4.385, 11.441], [0.246, 8.089, 13.554], [6.043, 14.009, 0.613], [5.472, 1.242, 3.508]], "Se": [[0.066, 11.957, 5.447], [0.206, 4.778, 9.599], [2.227, 2.045, 11.707], [3.528, 10.675, 14.077], [2.951, 12.47, 7.157], [0.023, 4.583, 2.233], [10.412, 3.492, 7.976], [11.289, 0.025, 6.83], [4.574, 13.041, 3.655], [1.737, 7.845, 11.415], [1.646, 4.704, 6.043], [4.038, 3.846, 8.951], [1.276, 1.434, 7.998], [5.108, 7.337, 1.025], [4.75, 0.584, 9.521], [12.547, 6.251, 6.195], [7.419, 3.907, 4.818], [8.625, 12.263, 8.653], [11.308, 2.805, 4.481], [13.565, 0.877, 3.238], [5.525, 2.126, 13.769], [12.137, 6.911, 9.837], [8.843, 8.282, 0.202], [8.59, 2.444, 1.626], [12.135, 10.918, 8.777], [5.427, 5.89, 6.603], [10.19, 9.858, 3.592], [6.807, 11.157, 1.701], [9.996, 13.377, 1.852], [3.149, 10.133, 3.679], [9.158, 8.974, 9.964], [2.599, 5.241, 13.764], [7.516, 5.224, 13.222], [7.833, 13.849, 12.875], [1.217, 8.414, 6.631], [7.927, 8.845, 6.03], [13.823, 9.209, 3.144], [1.157, 12.234, 1.658], [9.835, 5.857, 2.753], [7.544, 1.491, 7.054], [13.508, 0.312, 13.645], [2.439, 1.638, 1.139], [0.527, 11.717, 11.598], [5.45, 9.289, 8.633], [5.949, 6.652, 10.343], [11.607, 14.117, 10.917], [10.894, 3.591, 11.838], [13.064, 5.957, 13.37], [6.885, 10.221, 12.143], [8.082, 12.53, 5.037], [12.059, 10.607, 0.217], [7.32, 2.909, 10.233], [3.817, 4.53, 3.174], [4.261, 1.604, 5.939]]}}, "structure_relaxed_by_dft": {"cubic_cell_side_angstrom": 14.433, "positions_angstrom": {"Ge": [[0.572, 0.413, 1.594], [2.725, 13.895, 9.88], [9.021, 11.777, 2.925], [9.982, 11.468, 10.324], [1.358, 9.952, 4.894], [5.935, 4.941, 0.842], [0.534, 6.584, 5.05], [14.361, 2.675, 12.995], [7.385, 5.522, 2.907], [0.365, 4.836, 14.247], [8.495, 10.386, 14.259], [1.968, 3.077, 10.062]], "Sb": [[10.795, 3.402, 2.101], [10.875, 8.09, 7.769], [8.323, 6.628, 7.497], [12.81, 2.535, 10.724], [10.399, 12.315, 13.856], [10.98, 7.736, 11.609], [10.224, 12.101, 6.559], [12.79, 10.017, 11.898], [9.492, 4.809, 10.35], [6.132, 12.486, 11.044], [4.517, 9.067, 12.515], [1.915, 14.143, 5.658], [4.324, 7.782, 5.061], [8.27, 2.506, 13.213], [3.959, 10.72, 10.178], [8.1, 1.346, 4.24], [11.323, 8.494, 1.845], [4.07, 6.564, 8.839], [9.498, 0.866, 8.666], [13.323, 13.441, 9.178], [14.041, 3.894, 7.287], [0.289, 9.74, 9.798], [5.652, 9.987, 6.318], [5.429, 13.993, 7.252], [13.38, 11.757, 2.897], [9.667, 4.714, 5.727], [2.101, 2.993, 3.348], [4.249, 13.23, 13.135], [6.651, 8.081, 3.347], [2.669, 6.72, 1.737], [5.63, 4.404, 11.677], [0.282, 8.659, 13.585], [6.465, 14.054, 0.418], [4.668, 1.499, 3.983]], "Se": [[0.257, 12.001, 5.523], [0.383, 4.835, 9.731], [2.2, 2.242, 12.279], [3.629, 10.891, 14.109], [3.038, 12.599, 7.696], [0.22, 5.078, 2.163], [10.619, 3.362, 8.412], [11.256, 0.075, 6.902], [3.77, 13.49, 3.935], [1.737, 8.224, 11.41], [1.786, 4.65, 6.152], [4.084, 3.809, 9.294], [1.218, 1.257, 8.726], [5.318, 7.454, 0.994], [5.364, 0.371, 9.728], [12.775, 5.924, 6.219], [7.215, 3.96, 4.8], [8.46, 12.335, 8.458], [10.786, 1.998, 4.249], [14.271, 0.915, 3.761], [5.756, 1.892, 13.647], [12.198, 6.7, 9.534], [9.237, 8.175, 0.323], [8.447, 2.614, 1.475], [11.965, 11.21, 8.796], [5.42, 5.878, 6.777], [10.33, 9.977, 3.778], [7.099, 11.165, 1.616], [10.266, 13.435, 1.788], [3.366, 10.209, 3.776], [9.377, 9.042, 9.839], [2.575, 5.656, 13.773], [7.797, 5.165, 13.272], [8.301, 13.814, 13.009], [1.312, 8.377, 6.664], [8.025, 8.799, 6.028], [14.2, 9.281, 3.226], [0.937, 12.512, 1.374], [9.854, 5.805, 3.201], [7.664, 1.506, 6.875], [13.328, 1.052, 14.415], [2.518, 1.666, 1.054], [0.644, 12.197, 10.833], [5.593, 9.217, 8.797], [6.035, 6.685, 10.583], [11.789, 0.013, 11.018], [11.118, 3.822, 12.205], [13.209, 6.532, 13.469], [7.163, 9.995, 12.348], [8.115, 12.764, 4.869], [12.367, 10.495, 0.596], [7.492, 3.075, 10.303], [3.994, 4.851, 3.002], [4.176, 1.732, 6.53]]}}, "run_times": ["melt and quench on a learned NEP in LAMMPS, and an anneal on PET-MAD-S 1.6, 6 runs (100 atoms): 681 to 696 s each on 4 vCPUs (Intel Xeon).", "r²SCAN+rVV10 relaxation in VASP, 6 runs (100 atoms): 671 to 1,450 s each on 16 vCPUs (AMD EPYC, Intel Xeon).", "r²SCAN response to a field in VASP, 4 runs (100 atoms): 2,290 to 5,908 s each on 16 vCPUs (AMD EPYC, Intel Xeon).", "r²SCAN+rVV10 force constants in VASP, 3 runs (100 atoms): 483 to 541 s each on 16 vCPUs (AMD EPYC, Intel Xeon).", "r²SCAN+rVV10 elastic constants in VASP, 6 runs (100 atoms): 684 to 1,117 s each on 16 vCPUs (AMD EPYC, Intel Xeon).", "HSE06 levels in VASP, 4 runs (100 atoms): 146 to 327 s each on 16 vCPUs (AMD EPYC, Intel Xeon).", "r²SCAN optical spectrum in VASP, 4 runs (100 atoms): 395 to 557 s each on 16 vCPUs (AMD EPYC, Intel Xeon)."]}